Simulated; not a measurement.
{"formula": "Ba6AgGa2", "space_group": "Immm", "property": "electric field gradients and quadrupole couplings", "method": {"name": "r²SCAN", "program": "dft", "known_error": "These runs use the DFT code's usual PAW data, as the ground state did."}, "notes": ["The gradients are for atoms at rest. Vzz is the tensor's principal value of largest size. A coupling is the size of eQVzz/h, for the isotope's tabulated quadrupole moment Q (Stone, IAEA, INDC(NDS)-0833, 2021). A site's number counts its element's sites in the structure's order.", "The gradients are those of the magnetic state, whose order, uneven filling of the orbitals or slight distortion can give a site a gradient or an asymmetry that the structure's symmetry forbids. Where it makes a site's atoms differ, the largest is given. An NQR line leaves out the hyperfine field of that order, which would split it.", "The remaining notes are on the crystal's structure and ground state.", "r²SCAN can give a metal moments that are too large, or that the real one lacks, and can choose the wrong order."], "caution": "Some of these results are doubtful; see the notes after them.", "structure": {"cell": {"a": 10.946, "b": 11.61, "c": 12.384}, "sites": [["Ba", "8l", 0, 0.214, 0.2033], ["Ba", "8m", 0.2787, 0, 0.3312], ["Ba", "8n", 0.3031, 0.1762, 0], ["Ag", "2a", 0, 0, 0], ["Ag", "2c", 0.5, 0.5, 0], ["Ga", "4g", 0, 0.3908, 0], ["Ga", "4j", 0.5, 0, 0.131]], "relaxed_in": "r²SCAN", "starting_structure": "a calculated one from the Alexandria database"}, "values": {"sites": {"Ba1": {"Vzz_1e21_V_per_m2": 7.22, "asymmetry": 0.67, "isotope": "137Ba", "quadrupole_coupling_size_MHz": 41.2, "highest_NQR_line_MHz": 22.1}, "Ba2": {"Vzz_1e21_V_per_m2": 6.8, "asymmetry": 0.28, "isotope": "137Ba", "quadrupole_coupling_size_MHz": 38.8, "highest_NQR_line_MHz": 19.6}, "Ba3": {"Vzz_1e21_V_per_m2": -6.9, "asymmetry": 0.98, "isotope": "137Ba", "quadrupole_coupling_size_MHz": 39.4, "highest_NQR_line_MHz": 22.6}, "Ag1": {"Vzz_1e21_V_per_m2": 7.43, "asymmetry": 0.66}, "Ag2": {"Vzz_1e21_V_per_m2": 7.4, "asymmetry": 0.76}, "Ga1": {"Vzz_1e21_V_per_m2": 5.2, "asymmetry": 0.08, "Vzz_axis": "along c", "isotope": "69Ga", "quadrupole_coupling_size_MHz": 21.5, "highest_NQR_line_MHz": 10.8}, "Ga2": {"Vzz_1e21_V_per_m2": -3.14, "asymmetry": 0.92, "Vzz_axis": "along b", "isotope": "69Ga", "quadrupole_coupling_size_MHz": 13.0, "highest_NQR_line_MHz": 7.37}}}, "ground_state": {"method": "r²SCAN", "program": "dft", "energy_above_hull_meV_per_atom": null, "magnetic_order": "ferromagnetic"}, "notes_on_the_results": {"notes": ["By Löwdin's projections in the DFT code, Ga1's p orbital along the axis of Vzz holds 0.67 electrons, and the two across it 0.82 each on average; Ga2's p orbital along the axis of Vzz holds 0.84 electrons, and the two across it 0.71 each on average. These counts move charge from anions to cations, so they compare only between sites with like neighbours, and to about 0.03 electron. In our tests an imbalance of under 0.2 electron followed the gradient poorly.", "At Ba1, Ba2, Ba3, Ag1 and Ag2, a coarser mesh of k-points may change the gradient by up to a quarter, or by 0.04 × 10²¹ V/m² where it is small.", "Where the asymmetry is near 1, Vzz's sign and axis say little.", "The remaining notes are on the crystal's structure and ground state.", "Started from a learned potential's guess instead, DFT relaxes the crystal into another form, with space group Immm and 43.92 Å³ per atom, which is 4 meV per atom lower.", "We don't give the energy above the hull, which is in doubt."]}, "run_times": {"this_property": ["r²SCAN single point with electric field gradients (18 atoms, 256 k-points, spin-polarised): 8.1 min on 16 vCPUs (Intel Xeon).", "r²SCAN single point with electric field gradients on a coarser k-mesh as a check (18 atoms, 5×5×5 k-mesh, spin-polarised): 2.2 min on 16 vCPUs (Intel Xeon).", "r²SCAN single point (18 atoms, 5×5×5 k-mesh, spin-polarised): 11 min on 16 vCPUs (AMD EPYC).", "Together these used 5.6 vCPU-hours."]}}